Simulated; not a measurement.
{"formula": "CrMn3P4", "space_group": "Pm", "property": "band gap", "method": {"name": "HSE06, without phonons or spin–orbit coupling", "program": "dft", "known_error": "In our tests HSE06 closed several narrow gaps, of up to 0.3 eV, and an optical one of 0.75 eV. A zero can also be false where the real crystal has a lower symmetry."}, "notes": ["The run keeps the crystal's symmetry, so it could miss a gap that needs orbitals or charges to order.", "The remaining notes are on the crystal's structure and ground state.", "r²SCAN puts the magnetic metals Cr, Fe and Co too low in energy beside many of their compounds, so one that has been made can seem unstable, most of all where that element is among its competing phases.", "r²SCAN can give a metal moments that are too large, or that the real one lacks, and can choose the wrong order."], "values": {"band_gap_eV": 0.0}, "structure": {"cell": {"a": 5.43, "b": 3.406, "c": 5.99, "beta": 89.63}, "sites": [["Cr", "1a", 0, 0, 0], ["Mn", "1a", 0.5048, 0, 0.0567], ["Mn", "1b", 0.4915, 0.5, 0.4963], ["Mn", "1b", 0.9946, 0.5, 0.5671], ["P", "1a", 0.2182, 0, 0.3584], ["P", "1a", 0.7132, 0, 0.6989], ["P", "1b", 0.2808, 0.5, 0.864], ["P", "1b", 0.779, 0.5, 0.2032]], "relaxed_in": "r²SCAN", "starting_structure": "a calculated one from the Materials Project"}, "ground_state": {"method": "r²SCAN", "program": "dft", "energy_above_hull_meV_per_atom": 13, "band_gap_eV": 0.0, "magnetic_order": "antiferromagnetic"}, "run_times": {"this_property": ["HSE06 single point with band energies (16 atoms, 72 k-points, bands at 14 k-points, spin-polarised): 1.7 min on 16 vCPUs (AMD EPYC).", "HSE06 single point (16 atoms, 72 k-points, spin-polarised): 47 s on 16 vCPUs (AMD EPYC).", "Together these used 40 vCPU-minutes."]}}